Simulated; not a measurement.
{"formula": "YGa3Al2", "space_group": "C2/c", "property": "optical response and colour of a metal", "method": {"name": "r²SCAN", "program": "dft", "known_error": "In our tests on 21 metals, its reflectance near 633 nm missed the measured one by 4 percentage points in the median, but by 19 to 28 in copper, TiN and AuAl₂, and in an earlier test by 38 in VN."}, "notes": ["The spectrum is that of independent particles, without local fields or spin–orbit coupling. The free electrons' damping isn't calculated, but taken as 0.1 eV. The transitions between bands are smeared by 0.1 eV, and their lifetimes, which would smooth peaks and dips, are left out.", "A reflectance is a flat surface's at normal incidence, and the colour is that of its mirror reflection in daylight. They and ε are means over polarisations. The film is free-standing and has that mean ε, and the sunlight is AM1.5G. The sphere is far smaller than the wavelength, and a value for a range is a mean over photon energy.", "The lowest plasmon is taken as the first energy at which ε₁ rises through zero with an ε₂ under 2, or under 5 if that zero is sharp. The strongest peak of energy loss can lie far higher. Over 8 eV ε₁ often grazes zero, so the plasmon can be many eV wide, and another zero could have counted. Its energy hasn't been tested against measurement."], "structure": {"cell": {"a": 5.535, "b": 16.128, "c": 5.474, "beta": 110.68}, "sites": [["Y", "4e", 0, 0.165, 0.25], ["Ga", "4e", 0, 0.7389, 0.25], ["Ga", "8f", 0.1711, 0.3574, 0.1446], ["Al", "8f", 0.2407, 0.5005, 0.4513]], "relaxed_in": "r²SCAN", "starting_structure": "a calculated one from the Alexandria database"}, "values": {"unscreened_plasma_energy_of_free_electrons_eV": 4.72, "least_unscreened_plasma_energy_over_polarisations_eV": 4.17, "polarisation_of_plasmon_and_onset": "in the direction in which the crystal conducts best", "lowest_plasmon_eV": 14.2, "interband_onset_eV": null, "reflectance_percent": {"450 nm": 68, "550 nm": 68, "633 nm": 69, "650 nm": 69}, "permittivity_at_633_nm": {"ε1": -11, "ε2": 37}, "interband_ε2": {"0.5 eV": 75, "0.75 eV": 71, "1 eV": 61, "1.25 eV": 54, "1.5 eV": 43, "2 eV": 35, "3 eV": 19, "5 eV": 6.2}, "plasmonic_quality_−ε1/ε2_at_633_nm": 0.3, "colour_CIELAB": {"L*": 86, "a*": 0, "b*": 0, "C*": 1}, "sunlight_absorbed_by_an_opaque_piece_percent": 31, "daylight_through_a_10_nm_film_percent": 12, "width_of_hyperbolic_range_eV": 0.0, "absorption_of_a_small_sphere_in_water_um2_per_um3": {"400 to 700 nm": 9.2, "700 to 1350 nm": 2.9}, "mean_interband_ε2_from_800_to_2500_nm": 60}, "ground_state": {"method": "r²SCAN", "program": "dft", "energy_above_hull_meV_per_atom": 95, "magnetic_order": "none"}, "notes_on_the_results": {"notes": ["The free electrons' plasma energy is 4.72 eV (5.1 perpendicular to the bc plane, 4.8 along c and 4.2 along b). The plasmon is given for light polarised in the direction in which the crystal conducts best. With the transitions between bands, the lowest plasmon lies at 14.20 eV, where that polarisation's ε₁ rises through zero and ε₂, with the free electrons' part, is 0.11.", "For light polarised in the direction in which the crystal conducts best, the ε₂ of the transitions between bands is already over 1 at 0.3 eV, the lowest energy that is looked at, so no onset is given. A clear window, in which it stays under 1 just above the plasmon, is looked for only where the plasmon lies under 5 eV.", "At 633 nm, depending on the polarisation, the reflectance runs from 67 to 71%, a contrast of 3 points by the unrounded values.", "The absorption of a small sphere of it in water has no strong, clear peak between 0.5 and 5 eV, but rises to 61 μm² per μm³ by 5 eV. The sphere's plasmon needs ε₁ near −3.5 and a small ε₂.", "From 0.52 eV to 1.06 eV, ε₁ is negative for one polarisation and positive for another, and that is the widest of several such stretches. But to count as hyperbolic it has to be larger in size than ε₂ in both, and no such range is 0.05 eV wide. Within that stretch it comes nearest at 0.72 eV, where ε is −33 + 87i at 34° from a and 14 + 83i along b."]}, "run_times": {"this_property": ["r²SCAN single point with independent-particle optics (12 atoms, 280 k-points, 140-point k-mesh for the optics, 135 bands, k·p interpolation between the k-points): 76 s on 16 vCPUs (Intel Xeon)."]}}